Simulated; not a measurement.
{"formula": "RbEuTe2O8", "space_group": "C2/c", "property": "relaxed structure and formation energy", "method": {"name": "r²SCAN", "program": "dft", "known_error": "On oxides and halides in our tests, it missed measured formation enthalpies by 0.07 eV per atom and volumes by 1% on average. Its competing phases and elements may have used any of our builds. Put on one zero, their energies agreed within 0.13 meV per atom in nine of ten, but about one magnetic run in fifty ended in another state."}, "notes": ["A learned potential took the relaxation's first steps, and DFT finished it. No distortion of lower symmetry was looked for, except any that an order of spins or orbitals brings, so the crystal may be unstable against one.", "The values with spin–orbit coupling rest on a further run, with no atom moved and the spins started along c. All the others leave it out.", "The hull is built from a list of measured and predicted phases of these elements, in the same method. Most of those were relaxed by a learned potential and then loosely by DFT, which in a few left the potential's cell as it was.", "A label such as O1 counts that element's sites, in the structure's order.", "Our list of phases has no other structure of this formula, so none was compared.", "r²SCAN puts Eu's filled 4f levels too high, which narrows the gap of a compound of divalent Eu or closes it, and its volume can be 5% too small. It also binds trivalent Eu too weakly, by about 0.6 eV for each Eu atom beyond its usual error, in our test against measurement.", "Beside the open 4f shell of trivalent Ce, Eu or Yb, the gap in r²SCAN usually opens at the 4f levels, and was 4 to 8 times too narrow in our tests on five oxides.", "r²SCAN can choose the wrong magnetic order, or give one to a crystal that really has none."], "caution": "Some of these results are doubtful; see the notes after them.", "structure": {"cell": {"a": 10.674, "b": 10.886, "c": 7.286, "beta": 129.05}, "sites": [["Rb", "4e", 0, 0.2004, 0.25], ["Eu", "4e", 0, 0.7861, 0.25], ["Te", "8f", 0.1897, 0.4888, 0.6959], ["O", "8f", 0.0229, 0.3927, 0.9713], ["O", "8f", 0.1294, 0.0813, 0.6869], ["O", "8f", 0.1822, 0.4313, 0.4321], ["O", "8f", 0.2258, 0.1596, 0.1436]], "relaxed_in": "r²SCAN", "before_relaxation": {"source": "a guess, made by putting other elements into another crystal's structure, and relaxing or resizing it with learned potentials", "space_group": "C2/c", "cell": {"a": 10.842, "b": 10.985, "c": 7.292, "beta": 129.69}, "sites": [["Rb", "4e", 0, 0.2043, 0.25], ["Eu", "4e", 0, 0.788, 0.25], ["Te", "8f", 0.1896, 0.4913, 0.6955], ["O", "8f", 0.0176, 0.3938, 0.9646], ["O", "8f", 0.1382, 0.0909, 0.6919], ["O", "8f", 0.182, 0.4342, 0.4328], ["O", "8f", 0.2148, 0.1534, 0.1404]]}}, "values": {"formation_energy_eV_per_atom": -1.704, "energy_above_hull_meV_per_atom": 0, "cohesive_energy_eV_per_atom": 4.22, "band_gap_eV": 0.48, "gap_is_direct": false, "least_direct_gap_eV": 0.5, "density_g_per_cm3": 6.27, "volume_Å3_per_atom": 13.7, "magnetic_order": "ferromagnetic", "kind_of_order_is_decided_in_this_method": false, "net_moment_μB_per_formula_unit": 6.0, "formation_energy_with_spin_orbit_eV_per_atom": -1.699, "band_gap_with_spin_orbit_eV": 0.49, "dimensions_of_bonding": 3, "is_polar": false, "nearest_neighbours_Å": {"Te–O": 1.84, "Eu–O": 2.24, "Rb–O": 2.86}, "neighbours": {"Rb": "12 O (10 at 2.86 to 3.03 and 2 at 3.51 Å) [2 more O at 3.76 Å]", "Eu": "8 O (6 at 2.24 to 2.44 and 2 at 2.86 Å)", "Te": "6 O at 1.84 to 2.06 Å [TeO₆ octahedron, uneven bonds, angles 76 to 103°]", "O1": "2 Te at 1.96 and 2.06 Å (104° apart), 1 Eu at 2.44 Å and 1 Rb at 3.03 Å", "O2": "1 Te at 1.84 Å, 1 Eu at 2.24 Å and 2 Rb at 2.86 and 3.51 Å", "O3": "2 Te at 1.97 Å (135° apart) and 2 Rb at 2.93 and 3.00 Å", "O4": "1 Te at 1.86 Å, 2 Eu at 2.38 and 2.86 Å and 1 Rb at 2.99 Å"}, "shortest_distances_of_other_pairs_Å": {"Rb–Eu": 3.65, "Rb–Te": 3.7}, "lowest_mixture_of_other_formulas": [{"formula": "Eu2TeO6", "space_group": "P2_12_12_1", "share_of_atoms": 0.375, "formation_energy_eV_per_atom": -2.384, "structure_is_by_analogy": true}, {"formula": "RbTe2O6", "space_group": "C2/m", "share_of_atoms": 0.375, "formation_energy_eV_per_atom": -1.272, "structure_is_by_analogy": true}, {"formula": "Rb2Te2O7", "space_group": "Pbam", "share_of_atoms": 0.229, "formation_energy_eV_per_atom": -1.35, "structure_is_by_analogy": true}, {"formula": "O2", "space_group": "C2/m", "share_of_atoms": 0.021, "formation_energy_eV_per_atom": -0.028, "structure_is_from": "the Materials Project"}], "energy_above_that_mixture_meV_per_atom": -23}, "notes_on_the_results": {"notes": ["Through its 8 O, Eu shares edges with 2 Eu and 2 Te, and corners with 6 Te. Through its 6 O, Te shares edges with 1 Eu and 1 Te, and corners with 3 Eu and 2 Te (Te–O–Te 135°). That count leaves out Rb.", "The formation energy is relative to bcc Rb, distorted bcc Eu (antiferromagnetic in r²SCAN), trigonal Te and O₂ molecules.", "Its Eu has a moment of about 6 μB, which marks it as trivalent, or nearly so. The real trivalent ion has no moment in its ground state, since its orbital moment, which is left out here, cancels its spin. r²SCAN also puts its one empty majority-spin 4f level at or just above the Fermi level, which closes any real gap or makes it far too narrow.", "The magnetic order is undecided, since the lowest states are too close to rank with confidence.", "The gap depends on the order: in r²SCAN and on the same k-points, another state, with opposed spins and no net moment, has a gap that is 0.06 eV wider.", "The band gap is indirect, from Γ to the zone-boundary point k = (0, 1, 0). Both edges of the gap belong to the majority spin. The least direct gap within one spin lies at Γ. Here k is in the reciprocal axes of the conventional cell."]}, "run_times": {"relaxation_and_ground_state": ["The learned potential PET-OMat, first guess at the structure, which DFT may not use (24 atoms): 13 s on 4 vCPUs (AMD EPYC).", "r²SCAN single point (24 atoms, 3×3×3 k-mesh, spin-polarised): 34 s on 4 vCPUs (Intel Xeon).", "r²SCAN single point, 18 runs (spin-polarised): from 8 s (24 atoms, 45 k-points, light settings) to 3.5 min (96 atoms, 32 k-points) on 16 vCPUs, summing to 12 min.", "r²SCAN relaxation, 2 runs (24 atoms, 60 k-points, spin-polarised): 37 s (7 steps) and 44 s (3 steps) on 16 vCPUs (Intel Xeon).", "r²SCAN single point with band energies, 3 runs (24 atoms, spin-polarised): from 18 s (128 k-points, bands at 12 k-points) to 1.7 min (128 k-points, bands at 130 k-points) on 16 vCPUs, summing to 2.4 min.", "r²SCAN+SOC single point with band energies (24 atoms, 45 k-points, bands at 18 k-points): 52 s on 16 vCPUs (Intel Xeon).", "Together these used 4.5 vCPU-hours."]}}